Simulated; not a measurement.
{"formula": "Ca2TiSn2O8", "space_group": "C2/m", "property": "Mössbauer parameters", "of": {"nucleus": "119Sn"}, "method": {"name": "r²SCAN", "program": "dft", "known_error": "In our tests its isomer shifts missed 27 measured ones by 0.12 mm/s on average, and its splittings were typically a quarter off, and too large for tin(II)."}, "notes": ["The parameters are for atoms at rest. Velocities are for the γ ray of 23.87 keV. The splitting has the sign of eQVzz, for the excited level's tabulated quadrupole moment Q of −132 mb (Stone, IAEA, INDC(NDS)-0833, 2021).", "The isomer shift is against CaSnO₃ or SnO₂, from the density at the nucleus by a straight line that is fitted to the measured shifts of 27 sites. How well it ranks similar crystals hasn't been tested.", "Spin–orbit coupling is left out, which can move the gradients at and beside Sn. In our tests it moved some heavy elements' by next to nothing, and Bi's in Bi₂Se₃ by over half.", "The remaining notes are on the crystal's structure and ground state.", "In a wide-gap oxide of Ti, V, Nb, Ta, Mo or W, the gap in r²SCAN is typically 0 to 15% below the measured edge of absorption, by our tests."], "values": {"sites": {"Sn": {"isomer_shift_mm_per_s": 0.2, "quadrupole_splitting_mm_per_s": -0.57, "Vzz_1e21_V_per_m2": 6.83, "asymmetry": 0.04, "Vzz_axis": "at 49° to its shortest bond (to O)"}}}, "structure": {"cell": {"a": 11.23, "b": 6.349, "c": 5.152, "beta": 109.79}, "sites": [["Ca", "4i", 0.2783, 0, 0.8528], ["Ti", "2a", 0, 0, 0], ["Sn", "4h", 0, 0.2609, 0.5], ["O", "4i", 0.1, 0, 0.4041], ["O", "4i", 0.3892, 0, 0.5514], ["O", "8j", 0.1064, 0.2138, 0.9076]], "relaxed_in": "r²SCAN", "starting_structure": "a calculated one from the Open Quantum Materials Database"}, "ground_state": {"method": "r²SCAN", "program": "dft", "energy_above_hull_meV_per_atom": 63, "magnetic_order": "none"}, "notes_on_the_results": {"notes": ["By Löwdin's projections, Sn's valence shell holds 0.82 s and 1.49 p electrons, of which the p orbital along the axis of Vzz holds 0.48 electrons, and the two across it 0.50 each on average. These counts move charge from anions to cations, so they compare only between sites with like neighbours, and to about 0.03 electron. In our tests an imbalance of under 0.2 electron followed the gradient poorly. In a few test crystals an s electron was worth about +3.6 mm/s of shift, and a p electron −0.4."]}, "run_times": {"this_property": ["r²SCAN single point with electric field gradients (13 atoms, 216 k-points): 18 s on 4 vCPUs (AMD EPYC).", "r²SCAN single point (13 atoms, 216 k-points): 27 s on 4 vCPUs (AMD EPYC).", "Together these used 3.0 vCPU-minutes."]}}